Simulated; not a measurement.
{"formula": "Mg2Ni3Ge2", "space_group": "R3m", "property": "plasma frequency and Fermi velocity", "method": {"name": "r²SCAN", "program": "The DFT code and BoltzTraP2 26.3.1", "known_error": "In our tests on 28 metals, its plasma frequencies missed the measured ones by 13% in the median and were mostly too high, most of all in the magnets Fe and FeSn, at 1.7 and 2.6 times the measured."}, "notes": ["BoltzTraP2 interpolated the bands from 213 irreducible k-points. The sums over the Fermi surface are at 300 K, without spin–orbit coupling. The plasma frequency is Drude's, unscreened. All electrons are taken to have one mean free path λ, which isn't calculated. Correlations that make electrons heavier are left out."], "structure": {"cell": {"a": 4.111, "c": 19.882}, "sites": [["Mg", "3a", 0, 0, 0], ["Mg", "3a", 0, 0, 0.4818], ["Ni", "3a", 0, 0, 0.1244], ["Ni", "3a", 0, 0, 0.6111], ["Ni", "3a", 0, 0, 0.8699], ["Ge", "3a", 0, 0, 0.2448], ["Ge", "3a", 0, 0, 0.7421]], "relaxed_in": "r²SCAN", "starting_structure": "a calculated one from the Open Quantum Materials Database"}, "values": {"plasma_frequency_eV": 4.83, "rms_fermi_velocity_1e5_m_per_s": 5.06, "resistivity_times_mean_free_path_1e-16_ohm_m2": 11.9, "lowest_plasma_frequency_eV": 4.2, "highest_plasma_frequency_eV": 5.12, "resistivity_times_mean_free_path_along_best_axis_1e-16_ohm_m2": 11.1, "resistivity_times_mean_free_path_along_worst_axis_1e-16_ohm_m2": 13.8}, "ground_state": {"method": "r²SCAN", "program": "dft", "energy_above_hull_meV_per_atom": 63, "magnetic_order": "none"}, "notes_on_the_results": {"notes": ["The plasma frequency is 5.12 eV in the ab plane and 4.20 along c, with a root mean square of 4.83. On their own k-mesh, these sums have 0.48 states per eV and atom at the Fermi level.", "The resistivity times λ is 11.1 × 10⁻¹⁶ Ω m² in the ab plane and 13.8 along c, with a harmonic mean of 11.9.", "The remaining notes are on the crystal's structure and ground state.", "Another structure of this formula, one built by analogy with a form of Ca₂Ni₃Ge₂, in space group Pmma, lies 27 meV per atom below the crystal."]}, "run_times": {"this_property": ["r²SCAN single point with band energies, 2 runs (7 atoms, 500 k-points): 23 s (bands at 98 k-points) and 34 s (bands at 213 k-points) on 4 vCPUs (Intel Xeon).", "r²SCAN single point with band energies (7 atoms, 500 k-points, bands at 320 k-points): 30 s on 16 vCPUs (Intel Xeon).", "BoltzTraP2, band interpolation and Boltzmann transport, 2 runs (7 atoms, 5 bands): 7 s (98 irreducible k-points) and 8 s (213 irreducible k-points) on 4 vCPUs (AMD EPYC).", "Together these used 13 vCPU-minutes."]}}